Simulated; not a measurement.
{"formula": "Cs2Rb3NpO6", "space_group": "C2/m", "property": "refractive index and optical absorption", "method": {"name": "r²SCAN by independent particles, moved to HSE06's gap, without excitons, local fields, phonons or spin–orbit coupling", "program": "dft", "known_error": "In our tests on 54 crystals with direct gaps over 1.2 eV, it missed the refractive index measured below the gap by 3% on average, while Abbe numbers were about a quarter too high, and absorption near the edge was often only half the measured."}, "notes": ["The onsets share the error of HSE06's gap. In our three tests on gaps that end in an empty f level, HSE06 without spin–orbit coupling lay 0 to 1.1 eV above the measured optical gap.", "Coordinates of k are in the reciprocal axes of the conventional cell.", "The remaining notes are on the crystal's structure and ground state.", "Where empty 5f levels set the gap, that in r²SCAN can be far narrower than a hybrid functional's, and we haven't tested it against measurement.", "With spin–orbit coupling a gap in r²SCAN is usually too narrow, so it needn't be nearer the real one than the gap without."], "caution": "Some of these results are doubtful; see the notes after them.", "structure": {"cell": {"a": 7.081, "b": 12.206, "c": 6.617, "beta": 111.56}, "sites": [["Cs", "4g", 0, 0.1672, 0], ["Rb", "2c", 0, 0, 0.5], ["Rb", "4h", 0, 0.3399, 0.5], ["Np", "2b", 0, 0.5, 0], ["O", "4i", 0.3292, 0, 0.188], ["O", "8j", 0.1814, 0.3828, 0.1957]], "relaxed_in": "r²SCAN", "starting_structure": "a calculated one from the Alexandria database"}, "values": {"refractive_index_at_long_wavelengths": 1.81, "electronic_permittivity": 3.26, "refractive_index_at_589_nm": 1.85, "birefringence_at_long_wavelengths": 0.008, "birefringence_at_589_nm": 0.009, "abbe_number": 25, "onset_of_direct_absorption_at_1_per_μm_eV": 4.27, "onset_above_band_gap_eV": 1.02, "onset_of_direct_absorption_at_10_per_μm_eV": 4.39, "direct_absorption_at_589_nm_per_μm": 0, "efficiency_of_an_ideal_solar_cell_0.5_μm_thick_by_direct_absorption_percent": 0.2}, "ground_state": {"method": "r²SCAN", "program": "dft", "energy_above_hull_meV_per_atom": 13, "magnetic_order": "none"}, "notes_on_the_results": {"notes": ["Every transition is moved up by 1.71 eV, which makes the least direct gap 3.26 eV, as in HSE06. That is also its band gap, to within 0.02 eV.", "The transition across r²SCAN's least direct gap, at the zone-boundary point k = (0.5, 0.5, −0.5), is forbidden or nearly so: its Kane energy 2|p|²/m is under 0.01 eV. No transition at that point up to 3.0 eV higher has a mean Kane energy of 1 eV.", "Direct absorption that is under 1 per μm, but can still matter in a thick piece, begins at the least direct gap of 3.26 eV.", "The polarisations' onsets lie close together: their spread, from where one reaches 1 per μm to where all do, is 0.04 eV.", "Up to 10 eV, the mean ε₂, smoothed by 0.1 eV, has 5 peaks, of which the lowest in energy and the most prominent are 5.1 at 4.7 eV, 4.1 at 6.8 eV, 4.4 at 7.3 eV and 5.1 at 8.3 eV.", "The shift exceeds the gap that it corrects, so the strength of the absorption near the edge is uncertain. With an empty 5f shell, the real absorption can begin far under HSE06's gap. UO₃'s begins about 1 eV under it (Wei et al., Chem. Sci. 16, 6744, 2025), and uranyl salts absorb from 2.5 eV (Skrodzki et al., Sci. Rep. 8, 11629, 2018), though our HSE06 gives UO₂F₂ a gap of 5.0 eV. If p, d or f levels of Np form a band edge, spin–orbit coupling mixes them, which can brighten a weak or forbidden transition, though not one that parity forbids. r²SCAN misplaces the f levels of Np, so the transitions from or to them are unreliable.", "Spin–orbit coupling, which is left out, narrows the least direct gap by 0.33 eV, and may move the onsets by as much. A solar cell's efficiency could be far from this one."]}, "run_times": {"this_property": ["HSE06 single point with band energies (12 atoms, 36 k-points, bands at 5 k-points): 2.2 min on 16 vCPUs (Intel Xeon).", "r²SCAN single point with independent-particle optics, 2 runs (12 atoms, 80 k-points): 35 s (1 k-point for the optics, 33 empty bands) and 6.3 min (63 empty bands, k·p interpolation between the k-points) on 4 vCPUs (Intel Xeon).", "Together these used 62 vCPU-minutes."]}}